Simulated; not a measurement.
{"formula": "Rb3Sc2PuS6", "space_group": "C2/m", "property": "effective masses", "method": {"name": "r²SCAN+rVV10 without spin–orbit coupling or phonons, as the bare bands' conductivity masses, averaged over each edge's carriers at 300 K", "program": "The DFT code and BoltzTraP2 26.3.1"}, "notes": ["A carrier's mass is the harmonic mean over directions.", "The distance to the next band is the least at one k-point, among the states within 0.1 eV of the edge.", "A density-of-states mass is that of one band with both spins which would hold as many carriers.", "The moments are held in their order, which a real crystal may have lost at 300 K. Another order, even of nearly the same energy, can halve or double a heavy mass.", "Values are capped at 50 mₑ. A heavier mass is only rough, and the interpolation's noise can make it far too light.", "In reality an actinide's 5f bands are much changed by spin–orbit coupling and by correlation, which are left out, so the figures for any edge that is made of them are only a rough guide.", "Coordinates of k are in the reciprocal axes of the conventional cell.", "The remaining notes are on the crystal's structure and ground state.", "A partly filled 5f shell has several states in r²SCAN, and a calculation can end in one that is up to 0.1 eV per atom above the lowest, with another gap and another ranking of the magnetic orders.", "r²SCAN puts the filled 5f levels of plutonium too high and the empty ones too low, so the real gap may be much wider than r²SCAN's.", "With spin–orbit coupling a gap in r²SCAN+rVV10 is usually too narrow, so it needn't be nearer the real one than the gap without.", "r²SCAN+rVV10 can choose the wrong magnetic order, or give one to a crystal that really has none."], "caution": "Some of these results are doubtful; see the notes after them.", "values": {"electron_mass_mₑ": 8.2, "electron_masses_by_direction_mₑ": {"along a": 4.2, "along b": 9.9, "normal to the ab plane": 40}, "electron_density_of_states_mass_mₑ": 8.1, "effective_density_of_conduction_states_at_300_K_per_cm3": 5.8e+20, "conduction_bottom_at": "zone-boundary point k = (0, 1, 0.5)", "distance_to_the_next_conduction_band_of_its_spin_eV": 0.01, "distance_to_the_conduction_bottom_of_the_other_spin_eV": 0.19, "hole_mass_mₑ": 43, "hole_masses_by_direction_mₑ": {"along a": 27, "along b": 31, "normal to the ab plane": "over 50"}, "hole_density_of_states_mass_mₑ": 13, "effective_density_of_valence_states_at_300_K_per_cm3": 1.1e+21, "valence_top_at": "zone-boundary point k = (0, 1, 0)", "distance_to_the_next_valence_band_of_its_spin_eV": 0.0, "distance_to_the_valence_top_of_the_other_spin_eV": 1.38}, "structure": {"cell": {"a": 6.813, "b": 11.86, "c": 7.898, "beta": 106.84}, "sites": [["Rb", "2a", 0, 0, 0], ["Rb", "4g", 0, 0.3366, 0], ["Sc", "4h", 0, 0.167, 0.5], ["Pu", "2d", 0, 0.5, 0.5], ["S", "4i", 0.2118, 0, 0.6868], ["S", "8j", 0.2376, 0.3243, 0.688]], "relaxed_in": "r²SCAN+rVV10", "starting_structure": "a calculated one from the Alexandria database"}, "ground_state": {"method": "r²SCAN+rVV10", "program": "dft", "energy_above_hull_meV_per_atom": 12, "magnetic_order": "ferromagnetic", "kind_of_order_is_decided_in_this_method": false}, "notes_on_the_results": {"notes": ["The valence band comes within 0.02 eV of its top at the zone-boundary point k = (0, 1, 0.5) too.", "Holes, whose edge lies at the zone-boundary point k = (0, 1, 0): 26.9 mₑ along a, 31.2 along b and 1200 normal to the ab plane, with a harmonic mean of 42.8. Their band comes within 0.02 eV of that edge at the zone-boundary point k = (0, 1, 0.5), where the gap counts as direct. Their density-of-states mass, that of one band with both spins which would hold as many carriers as all their valleys do, is 12.5 mₑ. At the edge's own wavevector, the next band of its spin lies 0.13 eV lower. Among the states within 0.1 eV of the edge, that vertical distance falls to zero. The other spin's edge lies about 1.38 eV lower.", "HSE06 puts the conduction bottom at zone-boundary point k = (0, 1, 0), so the electrons' masses may differ from these.", "HSE06 puts the valence top at Γ, so the holes' masses may differ from these.", "The gap of these bands, 0.94 eV, is well under HSE06's, 2.16, so their edges may be other states than the real ones, or have other shapes.", "The remaining notes are on the crystal's structure and ground state.", "The ground state's moments on plutonium are the spins alone, without the orbital moments that spin–orbit coupling brings. The real moments on plutonium, and their order, may be quite different, or they may vanish.", "The magnetic order is undecided, since the lowest states are too close to rank with confidence.", "The gap depends on the order: in r²SCAN+rVV10 and on the same k-points, another state, with opposed spins and no net moment, has a gap that is 0.06 eV wider."], "on_the_method": {"known_error": "We have no test on magnets or on bands as narrow as its electrons' and holes', whose masses depend strongly on the functional, and whose real carriers often hop as small polarons."}}, "run_times": {"this_property": ["r²SCAN+rVV10 single point with band energies, 6 runs (12 atoms, 180 k-points, spin-polarised): from 29 s (bands at 55 k-points) to 1.9 min (bands at 265 k-points) on 16 vCPUs, summing to 6.2 min.", "BoltzTraP2, band interpolation and Boltzmann transport (12 atoms, 9 bands, 660 irreducible k-points): 30 s on 4 vCPUs (AMD EPYC).", "Together these used 1.7 vCPU-hours."]}}